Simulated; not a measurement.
{"property": "capture of carriers at a defect's level", "host": "rutile SnO₂", "formula": "SnO2", "space_group": "P4_2/mnm", "defect": "C on a site of O", "symbol": "C_O", "level": "(+4/+3)", "method": "Every value is calculated by DFT, and not measured, in our plane-wave PAW DFT code. Each is under its method's name: the screened hybrid HSE06; DD-r²SCAN, which is r²SCAN with a share of 1/ε∞ = 0.243 of unscreened exact exchange; the middle-range hybrid HISS; or plain r²SCAN, whose gap is too narrow. The cell has 120 sites, on r²SCAN's lattice, with one mean-value k-point and smooth cutoffs centred on 510 eV (HSE06 and HISS) and 540 eV (DD-r²SCAN and r²SCAN). Each charge's start came from a search of many sites, shapes and spins in r²SCAN and HSE06, on an earlier build. HSE06 relaxed those starts. To find two states that a downhill path joins, one charge's structure is then given the other charge and relaxed. Each method relaxed both states at those spins, and followed each along the line through the minima, with closed shells kept unpolarised. Lower electronic states were searched for at both minima's structures, and not at the other points. The points take a looser SCF tolerance than the default, which moved a test's energy by under 0.2 meV. Where the carrier leaves its orbital on the defect, the difference of the two curves is extended as a straight line. Levels have Kumagai and Oba's correction (Phys. Rev. B 89, 195205), and count from that method's own band edges. The ions beyond the cell are added, as a second vibration that a point charge displaces, to the relaxation energies, Huang–Rhys factors, light, barriers and cross-sections. Cross-sections follow Alkauskas, Yan and Van de Walle (Phys. Rev. B 90, 075202), on each method's anharmonic curves. All take HSE06's electron–phonon coupling with the bands within 26 meV of the edge, uncorrected for the cell's charge, and a point charge's Sommerfeld factor at HSE06's harmonic mean mass. That analysis is by our own code. There is no spin–orbit coupling, dispersion term, vibrational entropy or narrowing of the gap by vibrations.", "lab_check": {"result": "This kind missed most of the marks that were set before it was compared with measurements. Only its levels passed. The figures are HSE06's, mostly for Si, Ge and GaN, and no gate oxide or silicon nitride was checked.", "levels": "Passed in HSE06 and DD-r²SCAN, and missed in the other two. 55 of 57 were found, and missed by 0.13 eV on average (10% of the gap), and by up to 0.67. DD-r²SCAN's missed by 0.13, HISS's by 0.18 and r²SCAN's by 0.28. Differences within a host missed by 0.14 eV, which is 90% of their mean size, though those over 0.2 eV had the right sign in 93% of pairs. The only three in oxides (Ga₂O₃ and ZnO) were all about 0.4 eV too shallow (34 to 71% of their depth). HSE06's gaps of GaN and AlN are 8% too narrow, and the other hybrids' 5 to 16% too wide. Oxides' gaps may be further off.", "relaxation_energies": "Missed. 20 were too large by 0.17 eV on average (53% of the measured mean), as an offset and not a factor, and the other hybrids' were larger still. In GaN about 0.07 eV of that comes from how the measured ones are defined. Changes within a host were good to 28%, and those over 0.1 eV had the right sign in 96% of pairs. Ten phonon energies were 37% too low, largely as they leave out the ions beyond the cell.", "light": "Missed. All 16 energies were too low, by 0.45 eV on average (17%; DD-r²SCAN's missed by 12% and HISS's by 11%) and by up to 1.3 in ZnO, though changes over 0.2 eV within a host all had the right sign. Ten widths in GaN were within 11% on average, but their order was unreliable.", "cross_sections": "Missed badly. 30 of 44 got a value. The 16 that release under three times their relaxation energy were off by a median factor of 10, and by up to 10⁵. The other 14 were off by a median factor of about 6,000, and by up to 10¹⁰ or more, nearly all too low, as were all 7 at attractive centres.", "barriers": "Missed. The cross-sections' own had a value for only 11, which missed by 0.02 eV on average, or as much as their size. Of the 16 classical barriers on the curves, 8 were under 0.1 eV, and the rest were 0.12 to 2.3 eV. So a high barrier or a small cross-section here doesn't show that the real capture is slow."}, "known_error": "A random sample, of 69 levels of 25 defects, was repeated in HSE06 in a cell about twice as large, at one k-point. In gaps over 2 eV the levels moved by 0.3% of the gap on average, the relaxation energies by 1.5% of their mean and the barriers by 5% of theirs. In narrower gaps those were 1.3%, 7% and 27%, the last mostly in a few cases. Cross-sections typically moved under twofold, but at worst by over 10⁵ (in Ge). By the later, fuller set of those repeats, about one in nine distances between the minima, and one in seven Huang–Rhys factors, moved by 10% or more. Searching 26 crossings in all coordinates changed their barriers by about 20% of their mean, and lowered 5 by over 0.1 eV. In a small cell, VASP's HSE06 repeated 172 sums of the two relaxation energies to 0.3% of their mean in the wider gaps, and to 0.5% in the narrower. In one more it ended in another electronic state, and was 55% higher. A barrier that rests on an extended curve is rough. Searching 61 defects again, with three times the random moves, found a lower state at 7 of their 183 stable charges (4%).", "definitions": "Q is the mass-weighted distance along the straight line from the higher charge's minimum (x = 0) to the lower's (x = 1). A charge's relaxation energy is its energy at the other's structure above its own minimum. Its phonon energy is from the cell's curvature along Q about that minimum, and its Huang–Rhys factor counts the phonons in its relaxation. A barrier on the curves is the least classical energy at which the two states meet, with the carrier at its band's edge. Tunnelling or a crossing off the line can make a real activation energy far lower, and a repulsive centre's field adds to it. Marcus's is (released − λ)²/4λ, for the mean relaxation energy λ, where the two are within twofold. A capture is inverted if it releases more than the final charge's relaxation energy. Light's energies are vertical ones, between the level and that band's edge. They're given where they lie in the gap and both charges keep the carrier on the defect, and don't show that it glows. A width is at half height, for a Gaussian. It takes one vibration along the line for all those in the cell, and so is narrower than they would give wherever soft and stiff ones both take part. A cross-section is for direct capture by many phonons alone, into one final structure, and is the coefficient over √(3kT/m), with the density-of-states mass. It leaves out capture through excited or hydrogen-like states, other vibrations, Auger capture and light, so a real one can be far larger. The carrier is taken to be in its band, though many oxides trap holes by themselves. A host's atom between the sites, with an empty site beside it, has sometimes just swung aside by about 1 Å, with its bonds whole. A small v is a vacancy.", "notes_with_values_in_HSE06_unless_they_name_another_method": ["Some of these results are doubtful; see the notes after them."], "band_gap_eV": {"HSE06": 2.86, "DD-r²SCAN": 3.99, "HISS": 4.05, "r²SCAN": 1.78}, "level_above_valence_band_eV": {"HSE06": 2.33, "DD-r²SCAN": 2.97, "HISS": 3.17, "r²SCAN": 1.38}, "distance_between_the_minima_u½Å": {"HSE06": 2.92, "DD-r²SCAN": 3.26, "HISS": 3.34, "r²SCAN": 2.56}, "longest_move_of_an_atom_Å": {"HSE06": 0.18, "DD-r²SCAN": 0.21, "HISS": 0.22, "r²SCAN": 0.14}, "part_of_each_relaxation_energy_from_ions_beyond_the_cell_eV": 0.28, "states": [{"charge": 4, "net_spin_μB": 0, "structure_in_HSE06": "One C lies between the sites, with 3 O at 1.40 to 1.43 Å and 1 Sn at 2.31 Å. A 3-fold site of O is empty, 1.85 Å from the C. Of the host's other atoms, these have drawn apart: O–Sn from 2.07 to 2.89 Å.", "relaxation_energy_eV": {"HSE06": 0.91, "DD-r²SCAN": 1.13, "HISS": 1.23, "r²SCAN": 0.71}, "phonon_energy_meV": {"HSE06": 25, "DD-r²SCAN": 26, "HISS": 27, "r²SCAN": 23}, "Huang_Rhys_factor": {"HSE06": 29.0, "DD-r²SCAN": 37.0, "HISS": 39.0, "r²SCAN": 22.0}}, {"charge": 3, "net_spin_μB": 1, "structure_in_HSE06": "One C lies between the sites, with 3 O at 1.40 to 1.42 Å and 1 Sn at 2.28 Å. A 3-fold site of O is empty, 1.92 Å from the C. Of the host's other atoms, these have drawn apart: O–Sn from 2.07 to 2.87 Å.", "relaxation_is_a_rough_one_from_an_extended_curve_in": "HSE06, DD-r²SCAN, HISS and r²SCAN", "relaxation_energy_eV": {"HSE06": 0.74, "DD-r²SCAN": 0.85, "HISS": 0.96, "r²SCAN": 0.56}, "phonon_energy_meV": {"HSE06": 19, "DD-r²SCAN": 24, "HISS": 26, "r²SCAN": 15}, "Huang_Rhys_factor": {"HSE06": 28.0, "DD-r²SCAN": 27.0, "HISS": 30.0, "r²SCAN": 23.0}}], "electron_capture": {"reaction": "C_O(+4) + e⁻ → C_O(+3)", "centre": "attractive", "energy_released_eV": {"HSE06": 0.53, "DD-r²SCAN": 1.02, "HISS": 0.88, "r²SCAN": 0.4}, "barrier_rests_on_an_extended_curve_in": "HSE06, DD-r²SCAN, HISS and r²SCAN", "barrier_on_the_curves_eV": {"HSE06": 0.02, "DD-r²SCAN": 0.01, "HISS": 0.0, "r²SCAN": 0.01}, "Marcus's_barrier_eV": {"HSE06": 0.03, "DD-r²SCAN": 0.0, "HISS": 0.01, "r²SCAN": 0.02}, "absorbed_light_that_frees_the_carrier_eV": {"HSE06": 1.45, "DD-r²SCAN": 2.15, "HISS": 2.12, "r²SCAN": 1.11}, "no_cross_section": "No usable electron–phonon coupling was obtained."}, "hole_capture": {"reaction": "C_O(+3) + h⁺ → C_O(+4)", "centre": "repulsive", "energy_released_eV": {"HSE06": 2.33, "DD-r²SCAN": 2.97, "HISS": 3.17, "r²SCAN": 1.38}, "Marcus's_barrier_eV": {"HSE06": 0.68, "DD-r²SCAN": 0.99, "HISS": 0.97, "r²SCAN": 0.22}, "emitted_light_eV": {"HSE06": 1.42, "DD-r²SCAN": 1.84, "HISS": 1.94, "r²SCAN": 0.67}, "its_width_at_0_K_eV": {"HSE06": 0.49, "DD-r²SCAN": 0.5, "HISS": 0.52, "r²SCAN": 0.46}, "doubts_on_the_cross_section": "A point charge overstates the repulsion of so heavy or weakly screened a carrier.", "direct_multiphonon_cross_section_at_300_K_cm²": {"HSE06": "under 1e-24", "DD-r²SCAN": "under 1e-24", "HISS": "under 1e-24", "r²SCAN": "under 1e-24"}, "in_HSE06": {"coupling_eV_per_u½Å": 0.0087, "coupling_taken_at": "C_O(+3)", "Sommerfeld_factor_at_300_K": 1e-08}}, "agreement_between_methods": {"the_level_lies": {"in the gap's upper half": "HSE06, DD-r²SCAN, HISS and r²SCAN"}, "the_lower_barrier_on_the_curves_is": {"the electron's": "HSE06, DD-r²SCAN, HISS and r²SCAN"}, "the_electron's_capture_is": {"not inverted": "HSE06, HISS and r²SCAN", "inverted": "DD-r²SCAN"}, "the_hole's_capture_is": {"inverted": "HSE06, DD-r²SCAN, HISS and r²SCAN"}, "range_of_λ_among_the_hybrids_as_percent_of_its_mean": 28}, "atoms_in_HSE06": {"orbital_that_takes_the_carrier": "By Löwdin's projections at x = 0.75 and one k-point, which can make like atoms differ, it has 24% on Sn2 (mostly s), 7% on Sn3 (mostly s), 7% on O4 (mostly p) and 6% on C1 (mostly p), and 16% on the half of the atoms that is furthest from the defect.", "bonds_and_near_distances_that_change_most_Å_from_+4_to_+3": ["Sn4–O4 2.242 → 2.118", "Sn2–O4 2.023 → 2.105", "Sn1–O3 2.407 → 2.480", "Sn2–O6 2.048 → 2.107", "O7–Sn2 1.965 → 2.024", "Sn5–O5 2.110 → 2.060"], "columns": "atom | place at x = 0, in Å from the defect's middle | move to x = 1, in Å | moments at x = 0 and 1, in μB | Bader charges likewise", "nearest_atoms": ["C1 | 0.79 0.32 -0.35 | 0.07 0.00 -0.04 | 0.00 0.08 | 1.17 1.20", "O1 | -0.09 1.28 -0.88 | 0.05 -0.01 0.01 | 0.00 0.01 | -1.23 -1.24", "O2 | 1.77 1.16 0.25 | 0.07 0.00 -0.03 | 0.00 0.01 | -1.22 -1.23", "O3 | 1.51 -0.44 -1.32 | 0.04 0.02 -0.06 | 0.00 0.01 | -1.22 -1.23", "Sn1 | 0.71 -1.83 0.47 | -0.05 0.06 0.02 | 0.00 0.04 | 2.41 2.34", "Sn2 | -1.84 0.69 2.09 | 0.09 -0.12 -0.10 | 0.00 0.28 | 2.56 2.21", "Sn3 | -1.97 0.56 -1.39 | 0.01 -0.01 0.06 | 0.00 0.08 | 2.58 2.50", "O4 | -2.54 1.41 0.34 | -0.06 0.11 -0.02 | 0.00 0.08 | -1.27 -1.28", "O5 | -3.11 -0.89 1.93 | -0.09 -0.02 0.02 | 0.00 0.05 | -1.29 -1.30", "O6 | -0.28 2.01 1.95 | 0.05 0.02 0.00 | 0.00 0.03 | -1.29 -1.28", "O7 | -2.68 1.54 3.66 | 0.05 -0.05 -0.09 | 0.00 0.00 | -1.31 -1.31", "Sn4 | -4.12 3.00 0.35 | 0.01 0.00 -0.01 | 0.00 0.02 | 2.63 2.63", "Sn5 | -4.09 -1.79 3.57 | -0.03 0.00 0.01 | 0.00 0.01 | 2.64 2.63"]}, "curves_in_HSE06": {"columns": "x | Q in u½Å | the cell's energy in eV above its own minimum, of C_O(+4) | of C_O(+3). Brackets mark a point that the curve leaves out, as one charge's electrons are changing their state there or before it, and a dash one that wasn't obtained.", "points": ["-2.10 | -6.12 | 2.593 | (2.787)", "-1.53 | -4.45 | 1.393 | (1.587)", "-0.99 | -2.88 | 0.594 | (0.782)", "-0.47 | -1.38 | 0.138 | (0.303)", "0.00 | 0.00 | 0.000 | (0.104)", "0.25 | 0.73 | 0.039 | (0.069)", "0.50 | 1.46 | 0.158 | (0.046)", "0.75 | 2.19 | 0.356 | 0.017", "1.00 | 2.92 | 0.634 | 0.000", "1.78 | 5.19 | 2.001 | 0.323", "2.04 | 5.95 | 2.614 | 0.609", "2.53 | 7.37 | 3.945 | 1.403", "3.04 | 8.85 | (5.573) | 2.592"]}, "host_crystal": {"primitive_cell_Å": ["0.0000 0.0000 3.2007", "4.7596 0.0000 0.0000", "0.0000 4.7596 0.0000"], "supercell_matrix": [[-2, 2, -1], [2, -1, -2], [-2, -2, 1]], "nearest_image_Å": 12.4, "means_over_directions_in_r²SCAN": {"optical_permittivity": 4.12, "static_permittivity": 11.2, "mean_longitudinal_optical_phonon_meV": 79}, "masses_of_one_band_and_valley_in_HSE06": {"electron": {"density_of_states": 0.23, "harmonic_mean": 0.23}, "hole": {"density_of_states": 1.4, "harmonic_mean": 1.4}}}, "notes_on_the_results": {"notes_with_values_in_HSE06_unless_they_name_another_method": ["In C_O(+4), C has left its site.", "C_O(+4) is never the lowest charge (a negative U), by at least 0.17 eV: +6 and +3 are equal at 1.06 eV from the valence band's edge.", "The search for starts, in HSE06 or r²SCAN, met a state well under its own lowest C_O(+4), at this charge or another, in which the host had rearranged further or another defect had formed. That state wasn't taken as a start.", "This C_O(+3) lies 1.44 eV above the lowest that was found at that charge, and so is metastable. The level between the two charges' lowest states is at 0.89 eV from the valence band's edge.", "In C_O(+3), C has left its site.", "The search for starts, in HSE06 or r²SCAN, met a state well under its own lowest C_O(+3), at this charge or another, in which the host had rearranged further or another defect had formed. That state wasn't taken as a start.", "In HSE06, DD-r²SCAN and HISS the charge correction of C_O(+4) is large or fits poorly, so the level is less sure."]}, "run_times": ["HSE06 relaxation and search for lower electronic states in our DFT code, 4 runs (120 atoms): 20 to 28 s each on one H100.", "HSE06 in our DFT code: both charges' relaxations, the points of both curves, and the searches for lower electronic states (120 atoms): 133 s on one H100.", "HSE06 relaxation of the perfect supercell, and band edges in the primitive cell, in our DFT code (120 atoms): 16 s on one H200.", "HSE06 electron–phonon couplings with the band edges in our DFT code (120 atoms): 73 s on one H100.", "DD-r²SCAN in our DFT code: both charges' relaxations, the points of both curves, and the searches for lower electronic states (120 atoms): 162 s on one H100.", "DD-r²SCAN relaxation of the perfect supercell, and band edges in the primitive cell, in our DFT code (120 atoms): 12 s on one H200.", "HISS in our DFT code: both charges' relaxations, the points of both curves, and the searches for lower electronic states (120 atoms): 200 s on one H100.", "HISS relaxation of the perfect supercell, and band edges in the primitive cell, in our DFT code (120 atoms): 22 s on one H200.", "r²SCAN in our DFT code: both charges' relaxations, the points of both curves, and the searches for lower electronic states (120 atoms): 485 s on 32 vCPUs (Intel Xeon 6975P-C).", "r²SCAN relaxation of the perfect supercell, and band edges in the primitive cell, in our DFT code (120 atoms): 14 s on 32 vCPUs (Intel Xeon)."]}